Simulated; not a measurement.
{"formula": "Zn2SeS", "space_group": "P-4m2", "property": "point defect", "of": {"defect": "interstitial Se"}, "method": {"name": "HSE06 supercell at one k-point, with the atoms held where r²SCAN left them after a search in PBEsol, and corrected for its size", "program": "VASP 6.6.1, with our DFT code for the band gap and the permittivities, and pydefect 0.10.1 for the correction", "known_error": "This sort of defect wasn't checked systematically, but donors' levels deeper than 0.1 eV were 0.3 eV from measured ones on average, and anion vacancies' 0.5 eV."}, "notes": ["Each charge's spin was chosen at a k-point that splits degenerate levels, and in PBEsol unless another came close there, so a higher one may be the true one. Only its likeliest places were calculated, so a lower one may have been missed. Only the nearest neighbours are listed, so longer bonds may be left out.", "The remaining notes are on the crystal's structure and ground state.", "The gap in r²SCAN is typically 20 to 30% too narrow, by our tests."], "caution": "Some of these results are doubtful; see the notes after them.", "structure": {"cell": {"a": 3.909, "c": 5.527}, "sites": [["Zn", "2g", 0, 0.5, 0.2629], ["Se", "1a", 0, 0, 0], ["S", "1c", 0.5, 0.5, 0.5]], "relaxed_in": "r²SCAN", "starting_structure": "a calculated one from the Materials Project"}, "values": {"host_band_gap_eV": 2.76, "stable_charges": [2, 1, 0], "transition_levels": [{"charges": "+2/+1", "above_valence_band_eV": 0.32, "below_conduction_band_eV": 2.44}, {"charges": "+1/0", "above_valence_band_eV": 0.56, "below_conduction_band_eV": 2.2}]}, "ground_state": {"method": "r²SCAN", "program": "our DFT code", "energy_above_hull_meV_per_atom": 10, "magnetic_order": "none"}, "notes_on_the_results": {"notes": ["Charges from +2 to −2 were calculated, in a supercell of 48 atoms whose images lie 10.3 Å apart. There, at one mean-value k-point, away from Γ, VASP relaxed 24 defect structures with PBEsol, and then, with r²SCAN, the best at each charge that the defect held. A relaxation stops, often at its first step in the second functional, once it is predicted to gain under 4 meV more in the first or 8 meV in the second, and that gain is counted. One that runs out of steps may have up to 50 meV left. The size correction (after Kumagai and Oba) uses a static permittivity of 9.0.", "VASP then ran HSE06 on five of the defect's structures and on the perfect cell, with the atoms held. Those are the states that were stable in r²SCAN or might become so, and the hybrid hasn't tested any other charge. The valence-band top is the perfect cell's highest level, moved by r²SCAN's step from its k-point to the true top, and the gap of 2.8 eV is HSE06's by our DFT code.", "As the Fermi level rises through the gap, the defect's charge goes from +2 to +1, then 0. (+2/+1) lies 0.32 eV above the valence-band top and 2.44 eV below the conduction-band bottom. (+1/0) lies 0.56 eV above the valence-band top and 2.20 eV below the conduction-band bottom. No negative state was found to be stable in the gap.", "Counting from the valence-band top, the study from r²SCAN's energies, in the same gap, has (+2/+1) at 0.18 eV; (+1/0) at 0.63 eV.", "At a charge of 0, it has 1 S at 2.18 Å and 2 Zn at 2.37 to 2.44 Å, and one S atom has moved 1.2 Å away from it. At a charge of +1, with one unpaired electron and 65% of the atoms' spin on one Se and one S, it has 1 S at 2.12 Å and 2 Zn at 2.42 to 2.53 Å, and one S atom has moved 1.1 Å away from it. At a charge of +2, it has 2 Se at 2.37 Å and 1 Zn at 2.38 Å, and one Zn atom has moved 1.2 Å away from it.", "HSE06 often makes so wide a gap too narrow, by a few tenths of an eV or, in the widest, by over 2 eV, so levels may lie further from one edge or both than is given, and one just inside the true gap may be missed."]}, "run_times": {"this_property": ["Our DFT code, r²SCAN single point (4 atoms, 96 k-points): 10 s on 4 vCPUs (AMD EPYC 7R43).", "Our DFT code, HSE06 single point (4 atoms, 108 k-points): 9 s on 16 vCPUs (Intel Xeon).", "Our DFT code, r²SCAN single point with band energies (4 atoms, 216 k-points, bands at 4 k-points): 4 s on 4 vCPUs (AMD EPYC 9R45).", "Our DFT code, r²SCAN DFPT Γ-point phonons, permittivity and Born charges with their ground state (4 atoms, 245 k-points, further k-points of its own for the field's response): 20 s on 4 vCPUs (AMD EPYC 9R45).", "pydefect, finite-size charge corrections, 25 runs: 2 to 3 s each on 4 vCPUs, summing to 51 s.", "Its runs, timed or not, include those on the perfect crystal, and the semilocal search for the defect's structures."]}}